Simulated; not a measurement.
{"formula": "NiCoS4", "space_group": "P2/m", "property": "magnetic ground state among collinear orders", "method": {"name": "r²SCAN+rVV10", "program": "dft", "known_error": "On metals of V to Ni other than oxides and halides in our tests, it told rightly whether a magnet has a net moment or is an antiferromagnet in 82 of 96, made strong magnets' net moments 14% too large on average, and gave moments to 13 of 22 that have no magnetic order. Its competing phases and elements may have used any of our builds. Put on one zero, their energies agreed within 0.13 meV per atom in nine of ten, but about one magnetic run in fifty ended in another state."}, "caution": "Some of these results are doubtful; see the notes after them.", "values": {"magnetic_order": "none", "kind_of_order_is_decided_in_this_method": true, "net_moment_μB_per_formula_unit": 0.0}, "structure": {"cell": {"a": 4.69, "b": 3.342, "c": 5.782, "beta": 91.07}, "sites": [["Ni", "1a", 0, 0, 0], ["Co", "1f", 0, 0.5, 0.5], ["S", "2m", 0.2463, 0, 0.3425], ["S", "2n", 0.2392, 0.5, 0.8342]], "relaxed_in": "r²SCAN+rVV10", "starting_structure": "a guess, made by putting other elements into another crystal's structure, and relaxing or resizing it with learned potentials"}, "ground_state": {"method": "r²SCAN+rVV10", "program": "dft", "energy_above_hull_meV_per_atom": 97}, "notes_on_the_results": {"notes": ["Another structure of this formula, one from the Materials Project in space group P2_1/c, lies 90 meV per atom below the crystal.", "No lower state came from starting with parallel or opposed spins."]}}